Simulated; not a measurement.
{"material": "amorphous SiO₂/largely crystalline HfO₂ with an oxide layer of 75% Ge and 25% Be", "family": "dipole layers between amorphous silica and largely crystalline hafnia", "design": {"dopant": "Ge", "codopant": "Be", "share": 25}, "added_cations_1e14_per_cm2": {"Be": 1.81, "Ge": 5.44}, "method": "Learned potentials made this structure. NEP89 quenched the two films, and PET-MAD relaxed them, and then, with every mass set to 25 u, melted the middle of the stack at 5000 K, held it at 3200 K for 4.5 ps, cooled it to 1400 K in 9 ps and then to 100 K, and relaxed it. r²SCAN at 500 eV (PAW, Γ point, dipole correction) then relaxed it for up to 12 steps, towards 0.12 eV/Å. Atoms tagged 0 stayed where the potentials put them, and those tagged 2 moved as one body. The undoped stacks' and crystalline oxides' values were calculated beforehand in the DFT code, with the same PAW files. A threshold shift is the vacuum step of a blank, which is the same stack with a layer of HfO₂, less this stack's.", "check_against_measurements": "This method missed its check: for six elements, differences between mean shifts were 0.32 V off, where 0.25 was allowed and predicting no change gives 0.44. That supports a large change's direction, and not its size. The other quantities are unchecked. No measured shift was compared for Be. No measured shift was compared for Ge.", "limits": "There is no silicon channel, gate metal or fixed charge, and the layer was put at the interface by hand. The potentials have no explicit long-range electrostatics. PET-MAD's energies favour large dipoles more than r²SCAN's do, so it probably exaggerates differences between layers. The slab's free faces can set its gap. The melt's height is fixed by an assumed volume for each oxide, which the added thickness mostly repeats.", "note": "This is one small glass. Its step scatters from glass to glass by 0.6 to 1.2 V, depending on the layer, so only the mean of many is a prediction. A state's shares are as the DFT code divides it among the atoms, and another division would give other shares.", "zero_of_the_shifts": "The blank only adds HfO₂ to HfO₂, which should shift nothing, yet its vacuum step lies 0.26 ± 0.05 V from that of the stack with no layer, for an unknown cause. So the zero of these shifts is unsure by about that much, and those from the blank were mostly more negative than the measured ones. This layer's mean shift is negative from the blank and positive from the stack with no layer, so the calculation doesn't show which way it moves a threshold.", "threshold_shift_of_all_cells_V": {"mean": -0.013, "standard_error": 0.083, "cells": 125, "mean_from_the_stack_with_no_layer": 0.26}, "r2SCAN": {"vacuum_step_hafnia_less_silica_eV": -0.83, "slab_gap_eV": 4.248, "highest_filled_state_shares": {"O": 0.95, "Si": 0.0, "Hf": 0.05, "Ge": 0.0, "Be": 0.0}, "lowest_empty_state_shares": {"O": 0.51, "Si": 0.03, "Hf": 0.31, "Ge": 0.15, "Be": 0.0}, "threshold_shift_V": -0.341, "largest_force_left_eV_per_angstrom": 0.112, "dopants": {"Be": {"effective_coordination_number": 2.99, "oxygen_bond_angstrom": 1.537, "share_of_its_oxygens_on_Si": 0.6, "share_of_its_oxygens_on_Hf": 0.4}, "Ge": {"effective_coordination_number": 4.06, "oxygen_bond_angstrom": 1.754, "share_of_its_oxygens_on_Si": 0.43, "share_of_its_oxygens_on_Hf": 0.38}}, "Si_O_Si_bridges": 41, "oxygens_on_one_Si": 13, "O_O_bonds": 0}, "structure_from_the_learned_potentials": {"cell_angstrom": [10.5, 10.5, 29.0], "elements": "O O O O O Si Si O O O O O O O Si O O Si O O O Si Si Si Si O O Si O O O Si O Si O O O O O O O Si O O O Si O Si O O Si Si O O Si O Si O O Si Si O O O Si O Si O O Si O Si Hf Hf Hf Hf Hf O O O O Hf O O Hf O Hf Hf Hf O O O O Hf O Hf O O O O O O O O O O O O O O O Hf Hf O Hf O Hf O O O Hf O Hf O O O O Hf O Hf O Hf Hf Hf O O O O O O O O O Hf O O O O O Ge Ge O O Ge O O Be Ge Be O O Ge O Ge O O", "tags": "1110111100111110000111101000101100000110110110000100000100101100011000012121212121222121221112221112222122112112122122121111221111112122122122111111111111111111111111", "positions_angstrom": [[4.109, 2.791, 14.993], [2.198, 8.125, 10.895], [2.193, 4.728, 10.242], [6.349, 4.383, 5.953], [6.753, 9.018, 9.39], [2.594, 8.225, 12.478], [1.593, 10.069, 14.799], [2.084, 6.849, 13.095], [3.03, 7.819, 6.305], [0.044, 4.913, 8.683], [10.448, 0.453, 10.029], [8.526, 4.048, 13.858], [1.597, 2.247, 11.376], [5.333, 4.761, 11.226], [4.046, 1.392, 14.215], [4.617, 9.996, 6.473], [5.6, 1.878, 5.959], [1.66, 4.864, 8.739], [2.139, 3.711, 7.707], [1.775, 9.372, 13.334], [7.713, 4.504, 11.439], [6.266, 3.474, 11.624], [2.493, 9.108, 9.641], [7.954, 4.515, 6.217], [6.569, 5.809, 11.082], [3.749, 8.804, 8.654], [10.024, 2.492, 7.639], [2.183, 3.877, 6.086], [6.336, 2.572, 10.311], [4.959, 3.397, 8.032], [4.208, 8.481, 12.457], [9.082, 3.78, 12.403], [3.728, 3.622, 5.656], [8.817, 10.15, 6.353], [9.662, 0.844, 5.621], [1.021, 2.878, 5.491], [1.15, 9.013, 8.652], [2.607, 4.248, 13.046], [6.642, 6.464, 9.624], [2.187, 6.271, 8.144], [0.183, 0.442, 14.914], [2.982, 1.414, 11.159], [5.723, 0.973, 8.432], [9.19, 8.741, 10.186], [2.72, 0.013, 10.409], [6.803, 7.678, 8.504], [1.872, 5.429, 5.678], [10.202, 9.527, 9.135], [5.679, 7.827, 7.335], [3.743, 1.346, 12.591], [5.149, 3.364, 6.404], [10.038, 2.383, 6.011], [9.385, 9.998, 7.854], [8.171, 4.303, 7.832], [5.798, 0.552, 6.85], [3.854, 2.223, 10.064], [9.48, 3.697, 8.58], [8.848, 3.365, 5.471], [9.268, 2.157, 12.159], [4.233, 8.568, 7.14], [7.744, 9.491, 10.582], [9.185, 2.896, 9.907], [7.244, 10.468, 6.47], [8.555, 5.945, 5.7], [9.135, 7.288, 6.42], [0.49, 4.929, 14.552], [5.199, 2.294, 9.194], [8.223, 7.359, 7.779], [0.26, 7.228, 6.597], [1.817, 6.752, 6.633], [8.934, 8.699, 5.618], [9.325, 1.459, 10.661], [1.056, 1.302, 23.093], [5.008, 4.734, 19.376], [3.65, 3.053, 22.008], [10.473, 8.382, 19.43], [8.898, 6.552, 21.985], [3.81, 2.996, 19.872], [2.534, 4.801, 21.713], [4.738, 9.576, 16.983], [7.779, 4.803, 21.7], [2.764, 3.008, 18.04], [5.021, 3.057, 23.482], [7.463, 10.047, 23.518], [6.315, 1.301, 23.104], [9.176, 10.12, 19.887], [3.651, 6.554, 22.005], [7.195, 3.353, 17.747], [8.896, 10.052, 21.984], [2.207, 3.05, 23.529], [4.889, 3.474, 17.489], [0.925, 6.64, 19.003], [3.188, 5.014, 18.376], [6.315, 4.802, 23.102], [10.265, 3.052, 23.46], [1.06, 4.8, 23.095], [8.857, 4.546, 18.075], [3.757, 1.276, 17.983], [9.049, 6.518, 19.816], [5.06, 1.309, 21.523], [5.061, 8.303, 21.521], [7.464, 6.553, 23.516], [2.206, 6.553, 23.522], [3.837, 10.067, 19.81], [7.78, 8.302, 21.697], [10.307, 1.306, 21.503], [6.363, 3.169, 19.637], [6.494, 5.38, 18.175], [10.308, 8.306, 21.505], [5.369, 0.476, 14.474], [9.261, 2.904, 19.881], [6.317, 8.3, 23.1], [8.131, 6.594, 17.934], [7.463, 3.054, 23.518], [1.059, 8.304, 23.093], [4.428, 6.598, 19.965], [3.648, 10.056, 22.004], [5.019, 10.056, 23.476], [1.171, 9.989, 19.063], [2.205, 10.053, 23.526], [2.795, 10.018, 17.696], [6.724, 8.04, 18.273], [5.308, 1.348, 19.38], [6.346, 10.093, 19.637], [10.266, 6.554, 23.459], [5.02, 6.554, 23.481], [1.73, 9.156, 16.137], [5.018, 8.439, 19.334], [5.935, 8.275, 14.609], [2.289, 6.44, 17.476], [9.432, 0.852, 17.673], [10.379, 4.658, 19.348], [8.897, 3.053, 21.985], [0.006, 1.306, 19.4], [2.532, 1.305, 21.71], [10.308, 4.801, 21.507], [9.253, 8.402, 17.898], [2.535, 8.306, 21.712], [5.058, 4.807, 21.522], [1.361, 1.557, 17.279], [10.264, 10.058, 23.458], [7.779, 1.302, 21.707], [1.215, 3.046, 19.398], [7.775, 9.972, 18.158], [7.037, 9.28, 12.026], [6.675, 3.455, 15.744], [0.856, 4.713, 17.289], [3.208, 8.056, 18.194], [9.011, 6.105, 16.153], [5.836, 9.735, 15.627], [10.046, 4.714, 16.005], [6.574, 6.749, 12.361], [7.444, 9.908, 16.197], [1.568, 3.974, 11.678], [2.811, 0.62, 14.962], [9.544, 2.978, 16.054], [7.18, 3.438, 14.289], [5.891, 8.278, 12.892], [5.145, 3.289, 15.967], [2.884, 5.983, 15.62], [6.828, 1.376, 17.952], [10.37, 1.455, 16.304], [7.985, 0.573, 10.519], [2.085, 5.497, 14.176], [6.309, 2.924, 13.084], [10.412, 4.536, 11.881]]}, "structure_after_r2SCAN": {"cell_angstrom": [10.5, 10.5, 29.0], "elements": "O O O O O Si Si O O O O O O O Si O O Si O O O Si Si Si Si O O Si O O O Si O Si O O O O O O O Si O O O Si O Si O O Si Si O O Si O Si O O Si Si O O O Si O Si O O Si O Si Hf Hf Hf Hf Hf O O O O Hf O O Hf O Hf Hf Hf O O O O Hf O Hf O O O O O O O O O O O O O O O Hf Hf O Hf O Hf O O O Hf O Hf O O O O Hf O Hf O Hf Hf Hf O O O O O O O O O Hf O O O O O Ge Ge O O Ge O O Be Ge Be O O Ge O Ge O O", "tags": "1110111100111110000111101000101100000110110110000100000100101100011000012121212121222121221112221112222122112112122122121111221111112122122122111111111111111111111111", "positions_angstrom": [[4.281, 2.466, 15.052], [2.267, 7.905, 10.771], [2.278, 4.631, 10.189], [6.349, 4.383, 5.953], [6.754, 8.998, 9.415], [2.848, 7.907, 12.29], [1.912, 9.609, 14.719], [2.446, 6.494, 12.876], [3.03, 7.819, 6.305], [0.044, 4.913, 8.683], [10.483, 0.439, 10.014], [8.692, 4.067, 13.775], [1.664, 2.096, 11.387], [5.477, 4.817, 11.336], [4.254, 1.088, 14.222], [4.617, 9.996, 6.473], [5.6, 1.878, 5.959], [1.66, 4.864, 8.739], [2.139, 3.711, 7.707], [2.109, 9.013, 13.236], [7.852, 4.469, 11.359], [6.383, 3.483, 11.614], [2.49, 9.021, 9.633], [7.954, 4.515, 6.217], [6.743, 5.79, 11.025], [3.749, 8.804, 8.654], [10.024, 2.492, 7.639], [2.183, 3.877, 6.086], [6.356, 2.634, 10.267], [4.959, 3.397, 8.032], [4.445, 8.194, 12.116], [9.236, 3.756, 12.331], [3.728, 3.622, 5.656], [8.817, 10.15, 6.353], [9.662, 0.844, 5.621], [1.021, 2.878, 5.491], [1.15, 9.013, 8.652], [2.943, 3.94, 12.858], [6.651, 6.408, 9.551], [2.187, 6.271, 8.144], [0.543, 0.017, 14.76], [3.046, 1.256, 11.21], [5.723, 0.973, 8.432], [9.2, 8.739, 10.182], [2.729, -0.143, 10.497], [6.803, 7.678, 8.504], [1.872, 5.429, 5.678], [10.202, 9.527, 9.135], [5.679, 7.827, 7.335], [3.82, 1.109, 12.635], [5.149, 3.364, 6.404], [10.038, 2.383, 6.011], [9.385, 9.998, 7.854], [8.171, 4.303, 7.832], [5.798, 0.552, 6.85], [3.902, 2.086, 10.11], [9.48, 3.697, 8.58], [8.848, 3.365, 5.471], [9.358, 2.117, 12.134], [4.233, 8.568, 7.14], [7.772, 9.512, 10.567], [9.224, 2.882, 9.9], [7.244, 10.468, 6.47], [8.555, 5.945, 5.7], [9.135, 7.288, 6.42], [0.912, 4.675, 14.384], [5.203, 2.288, 9.197], [8.223, 7.359, 7.779], [0.26, 7.228, 6.597], [1.817, 6.752, 6.633], [8.934, 8.699, 5.618], [9.365, 1.442, 10.636], [1.47, 0.973, 22.8], [5.43, 4.402, 19.11], [4.064, 2.724, 21.715], [10.877, 8.082, 19.139], [9.312, 6.223, 21.692], [4.2, 2.692, 19.61], [2.948, 4.472, 21.419], [5.192, 9.315, 16.908], [8.193, 4.474, 21.407], [3.131, 2.754, 17.758], [5.435, 2.728, 23.188], [7.877, 9.718, 23.225], [6.729, 0.972, 22.811], [9.576, 9.808, 19.592], [4.065, 6.225, 21.712], [7.684, 2.968, 17.62], [9.31, 9.723, 21.691], [2.621, 2.721, 23.236], [5.278, 3.139, 17.359], [1.31, 6.326, 18.701], [3.61, 4.752, 18.12], [6.73, 4.473, 22.808], [10.679, 2.723, 23.167], [1.474, 4.471, 22.802], [9.41, 4.174, 17.624], [4.066, 0.989, 17.734], [9.452, 6.137, 19.505], [5.474, 0.98, 21.229], [5.475, 7.974, 21.228], [7.878, 6.224, 23.222], [2.62, 6.224, 23.228], [4.227, 9.748, 19.52], [8.194, 7.973, 21.404], [10.722, 0.977, 21.21], [6.779, 2.791, 19.425], [7.013, 4.973, 17.971], [10.722, 7.977, 21.212], [5.665, 0.298, 14.389], [9.609, 2.606, 19.535], [6.731, 7.971, 22.806], [8.553, 6.282, 17.641], [7.878, 2.724, 23.224], [1.473, 7.974, 22.799], [4.895, 6.274, 19.673], [4.063, 9.726, 21.711], [5.434, 9.726, 23.183], [1.559, 9.686, 18.804], [2.619, 9.724, 23.232], [3.192, 9.71, 17.474], [7.133, 7.696, 17.975], [5.659, 1.017, 19.095], [6.749, 9.758, 19.387], [10.68, 6.224, 23.166], [5.434, 6.225, 23.188], [2.043, 8.649, 16.019], [5.441, 8.116, 19.041], [5.956, 8.075, 14.47], [2.704, 6.163, 17.202], [9.733, 0.634, 17.409], [10.827, 4.35, 19.064], [9.311, 2.724, 21.692], [0.404, 1.009, 19.108], [2.946, 0.976, 21.417], [10.722, 4.472, 21.214], [9.642, 8.105, 17.637], [2.949, 7.977, 21.418], [5.472, 4.478, 21.229], [1.663, 1.278, 17.078], [10.678, 9.729, 23.165], [8.193, 0.973, 21.413], [1.613, 2.741, 19.182], [8.15, 9.648, 17.902], [7.102, 9.369, 12.028], [7.026, 3.092, 15.636], [1.36, 4.329, 17.032], [3.633, 7.731, 17.958], [9.531, 5.895, 15.916], [6.181, 9.51, 15.481], [10.447, 4.398, 15.833], [6.989, 6.801, 12.211], [7.832, 9.573, 15.91], [1.718, 3.828, 11.622], [3.168, 0.125, 15.017], [10.02, 2.655, 15.554], [7.438, 3.289, 14.195], [6.063, 8.183, 12.764], [5.505, 2.928, 15.87], [3.417, 5.678, 15.387], [7.146, 1.014, 17.663], [10.726, 1.156, 16.042], [8.009, 0.592, 10.445], [2.518, 5.192, 14.019], [6.48, 2.846, 13.033], [10.584, 4.456, 11.796]]}, "run_times": ["melt and quench of 2 cells with the learned potential PET-MAD, 64 runs (166 atoms): 2,776 to 7,722 s each on 4 vCPUs (AMD EPYC, Intel Xeon).", "r²SCAN relaxation, 128 runs (166 atoms): 108 to 814 s each on 16 vCPUs (AMD EPYC, Intel Xeon).", "HSE06 single point, 4 runs (166 atoms): 473 to 689 s each on 16 vCPUs (AMD EPYC)."]}